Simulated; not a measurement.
{"formula": "Tl2Hg3Te4", "space_group": "C2/c", "property": "relaxed structure and ground state", "method": {"name": "r²SCAN+D3", "program": "dft", "in_general": "The crystal is relaxed with density functional theory in a plane-wave PAW code, using r²SCAN+D3, with spin. That is r²SCAN, a meta-GGA functional, with the D3(BJ) correction for dispersion forces. DFT starts from a learned potential's guess (PET-MAD or PET-OMat) where that lies near the starting structure, and from the starting structure too where the guess goes far. A few collinear magnetic orders are tried wherever a moment survives, and the relaxation keeps the starting symmetry unless such an order lowers it. All this is at 0 K, for perfectly ordered crystals, without zero-point energy, spin–orbit coupling or a Hubbard U. D3 adds an attraction between pairs of atoms, whose strength goes by their elements and their numbers of neighbours. It is used with Becke–Johnson damping and without its three-body term. D4 has one, but its pair terms differ too, since they depend on charges and have other fitted numbers. In the binding between layers, chains or molecules, that difference outweighed the triples in about half of 38 crystals that we compared. For some elements the pairs' strength can change abruptly with the number of neighbours, which put steps of up to 75 meV per atom in the energies of their measured crystals as we scaled the cells. Such steps turned up with Cr, Mn, Fe, Co, Ni, Ge, Mo, Tc, Ru, Pd, In, Sn, W, Re, Tl and Pb, though seldom with some of them.", "caveats": ["Spin–orbit coupling, which is left out, may narrow this gap. In our tests on 202 insulators with thallium, pooled over methods from PBE and r²SCAN to hybrids and G₀W₀, it took 0.15 eV off the gap in the median, and up to 1.0."]}, "notes": ["The dispersion term of r²SCAN+D3 can change abruptly with an atom's number of neighbours. As we scaled measured crystals' cells, this put steps of up to 6 meV per atom in the energies of some with Tl. We didn't check this crystal or its elements' references for such a step. One could make its cell and energy wrong."], "values": {"volume_Å3_per_atom": 32.55, "density_g_per_cm3": 8.62, "formation_energy_eV_per_atom": -0.247, "band_gap_eV": 1.02, "least_direct_gap_eV": 1.02, "magnetic_order": "none"}, "structure": {"cell": {"a": 12.785, "b": 7.427, "c": 13.909, "beta": 117.48}, "sites": [["Tl", "8f", 0.1591, 0.0887, 0.0443], ["Hg", "4e", 0, 0.1398, 0.25], ["Hg", "8f", 0.0564, 0.3743, 0.6512], ["Te", "8f", 0.1054, 0.3651, 0.4363], ["Te", "8f", 0.1863, 0.0959, 0.7683]], "relaxed_in": "r²SCAN+D3", "starting_structure": "a measured one from the Crystallography Open Database", "before_relaxation": {"space_group": "C2/c", "cell": {"a": 12.648, "b": 7.357, "c": 13.701, "beta": 117.48}, "sites": [["Tl", "8f", 0.1516, 0.0912, 0.0383], ["Hg", "4e", 0, 0.1381, 0.25], ["Hg", "8f", 0.0692, 0.3858, 0.6519], ["Te", "8f", 0.1053, 0.3702, 0.4337], ["Te", "8f", 0.185, 0.0987, 0.7702]]}}, "measured": ["Measured at an unlisted temperature: a = 12.648 Å, b = 7.357 Å, c = 13.701 Å and β = 117.48° (Johnsen et al., Chemistry of Materials, 2011; COD 4000819). The relaxed volume is 3.6% larger. In the measured cell, the relaxed fractional coordinates put every atom within 0.18 Å of its measured place."], "notes_on_the_results": {"notes": ["Relaxed Tl₂Hg₃Te₄: space group C2/c, 18 atoms in the primitive cell, 32.55 Å³ per atom, 8.62 g/cm³", "Neighbours: Tl has 4 Te at 3.27 to 3.62 Å and 1 Hg at 3.54 Å [TlTe₄, all to one side, with angles of 64 to 154°; 2 more Te at 4.01 to 4.07 Å]. Hg1 has 4 Te (2 at 2.85 and 2 at 2.87 Å) [HgTe₄ tetrahedron, angles 105 to 118°]. Hg2 has 4 Te (2 at 2.68, 1 at 3.32 and 1 at 3.37 Å, the nearest two 165° apart) and 1 Tl at 3.54 Å [HgTe₄, with angles of 75 to 165°]. Te1 has 3 Hg (1 at 2.68, 1 at 2.85 and 1 at 3.32 Å, the nearest two 94° apart) and 2 Tl at 3.34 and 3.62 Å. Te2 has 3 Hg (1 at 2.68, 1 at 2.87 and 1 at 3.37 Å, the nearest two 99° apart) and 2 Tl at 3.27 and 3.38 Å. The shortest Hg–Hg distance is 3.65 Å and Tl–Tl 3.90 Å.", "DFT ends in this structure both from the starting structure and from a learned potential's guess.", "Formation energy: −0.247 eV per atom, from hcp Tl (space group P6_3/mmc), solid Hg (space group R-3m) and trigonal Te (space group P3_121).", "Magnetism: no moments survive from a start with parallel spins.", "Band gap (r²SCAN+D3): 1.02 eV, direct, at Γ. Spin–orbit coupling, which is left out, may narrow this gap. In our tests on 202 insulators with thallium, pooled over methods from PBE and r²SCAN to hybrids and G₀W₀, it took 0.15 eV off the gap in the median, and up to 1.0."]}, "run_times": {"this_calculation": ["r²SCAN+D3 single point, 2 runs (18 atoms, 15 k-points, spin-polarised): 23 to 24 s each on 4 vCPUs (AMD EPYC).", "r²SCAN+D3 relaxation, 4 runs (18 atoms): from 9 s (15 k-points, 5 steps) to 19 s (15 k-points, 9 steps) on 16 vCPUs, summing to 57 s.", "r²SCAN+D3 single point with band energies (18 atoms, 15 k-points, bands at 50 k-points): 30 s on 16 vCPUs (Intel Xeon).", "r²SCAN+D3 single point with band energies (18 atoms, 15 k-points, bands at 5 k-points): 13 s on 4 vCPUs (AMD EPYC).", "s-dftd3, D3 dispersion energies at several volumes (18 atoms): 1 s on 4 vCPUs (AMD EPYC).", "Together these used 27 vCPU-minutes."]}}